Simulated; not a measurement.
{"formula": "Y2MnPd3Si4", "space_group": "P-4m2", "property": "altermagnetism and spin splitting", "method": {"name": "r²SCAN", "program": "dft", "known_error": "Its classing of a given order agreed with a second analysis for all 137 antiferromagnets in our tests, so it is as sure as the calculated order and structure."}, "notes": ["In the calculated order, spins are opposed in half of the Mn–Mn pairs at 4.06 Å and in all at 5.75 Å. The real crystal's pattern can be another.", "The remaining notes are on the crystal's structure and ground state.", "r²SCAN can give a metal moments that are too large, or that the real one lacks, and can choose the wrong order."], "structure": {"cell": {"a": 4.063, "c": 10.276}, "sites": [["Y", "2g", 0, 0.5, 0.2524], ["Mn", "1a", 0, 0, 0], ["Pd", "1b", 0.5, 0.5, 0], ["Pd", "1c", 0.5, 0.5, 0.5], ["Pd", "1d", 0, 0, 0.5], ["Si", "2g", 0, 0.5, 0.632], ["Si", "2g", 0, 0.5, 0.8597]], "relaxed_in": "r²SCAN", "starting_structure": "a calculated one, made by putting other elements into a structure from the Materials Project or the Crystallography Open Database and relaxing it with the learned potential PET-OMat"}, "values": {"is_altermagnet": false, "largest_spin_moment_within_a_sphere_μB": 3.55}, "ground_state": {"method": "r²SCAN", "program": "dft", "energy_above_hull_meV_per_atom": 0, "magnetic_order": "antiferromagnetic"}, "notes_on_the_results": {"notes": ["It isn't an altermagnet, since a translation takes one spin's atoms to the other's, which makes the two spins' bands the same at every k-point. None of the orders that were searched is one."]}}